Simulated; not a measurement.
{"formula": "Pt3Au7", "space_group": "C2/m", "property": "plasma frequency and Fermi velocity", "method": {"name": "r²SCAN", "program": "The DFT code and BoltzTraP2 26.3.1", "known_error": "In our tests on 28 metals, its plasma frequencies missed the measured ones by 13% in the median and were mostly too high, most of all in the magnets Fe and FeSn, at 1.7 and 2.6 times the measured."}, "notes": ["BoltzTraP2 interpolated the bands from 2731 irreducible k-points. The sums over the Fermi surface are at 300 K, without spin–orbit coupling. The plasma frequency is Drude's, unscreened. All electrons are taken to have one mean free path λ, which isn't calculated. Correlations that make electrons heavier are left out."], "structure": {"cell": {"a": 14.594, "b": 4.108, "c": 5.736, "beta": 102.46}, "sites": [["Pt", "2a", 0, 0, 0], ["Pt", "4i", 0.2006, 0, 0.5978], ["Au", "2c", 0, 0, 0.5], ["Au", "4i", 0.2001, 0, 0.1017], ["Au", "4i", 0.3987, 0, 0.6988], ["Au", "4i", 0.4001, 0, 0.1996]], "relaxed_in": "r²SCAN", "starting_structure": "a calculated one from the Alexandria database"}, "values": {"plasma_frequency_eV": 5.78, "rms_fermi_velocity_1e5_m_per_s": 7.1, "resistivity_times_mean_free_path_1e-16_ohm_m2": 11.8, "lowest_plasma_frequency_eV": 5.51, "highest_plasma_frequency_eV": 6.18, "resistivity_times_mean_free_path_along_best_axis_1e-16_ohm_m2": 10.1, "resistivity_times_mean_free_path_along_worst_axis_1e-16_ohm_m2": 13.5}, "ground_state": {"method": "r²SCAN", "program": "dft", "energy_above_hull_meV_per_atom": 36, "magnetic_order": "none"}, "notes_on_the_results": {"notes": ["The plasma frequency is 6.18 eV at 28° from [10−1], 5.64 along b and 5.51 at 20° from [101], with a root mean square of 5.78. On their own k-mesh, these sums have 0.43 states per eV and atom at the Fermi level.", "The resistivity times λ is 10.1 × 10⁻¹⁶ Ω m² at 18° from [10−1], 12.2 along b and 13.5 at 29° from [101], with a harmonic mean of 11.8."]}, "run_times": {"this_property": ["r²SCAN single point with band energies, 9 runs (10 atoms, 280 k-points): from 15 s (bands at 384 k-points) to 38 s (bands at 128 k-points) on 16 vCPUs (Intel Xeon), summing to 4.2 min.", "BoltzTraP2, band interpolation and Boltzmann transport, 4 runs (10 atoms, 7 bands): from 8 s (128 irreducible k-points) to 41 s (2,731 irreducible k-points) on 4 vCPUs (AMD EPYC), summing to 71 s.", "Together these used 73 vCPU-minutes."]}}